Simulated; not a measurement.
{"formula": "TiVTe4", "space_group": "C2/m", "property": "relaxed structure and formation energy", "method": {"name": "r²SCAN+rVV10", "program": "dft", "known_error": "On layered crystals in our tests, it missed measured formation enthalpies by 0.08 eV per atom and volumes by 1.9% on average. Its competing phases and elements may have used any of our builds. Put on one zero, their energies agreed within 0.13 meV per atom in nine of ten, but about one magnetic run in fifty ended in another state."}, "notes": ["A learned potential took the relaxation's first steps, and DFT finished it. No distortion of lower symmetry was looked for, except any that an order of spins or orbitals brings, so the crystal may be unstable against one.", "The values with spin–orbit coupling rest on a further run, with no atom moved and the spins started along c. All the others leave it out.", "The hull is built from a list of measured and predicted phases of these elements, in the same method. Most of those were relaxed by a learned potential and then loosely by DFT, which in a few left the potential's cell as it was.", "In our tests the cohesive energies of 22 transition metals missed by 0.4 eV per atom on average, and a compound carries its elements' errors in proportion.", "The states at the Fermi level are averaged over about 0.1 eV.", "A label such as Te1 counts that element's sites, in the structure's order.", "The formation energy is relative to ω-Ti (lower in r²SCAN+rVV10 than its usual form), bcc V and trigonal Te.", "Our list of phases has no other structure of this formula, so none was compared.", "r²SCAN+rVV10 can give a metal moments that are too large, or that the real one lacks, and can choose the wrong order."], "caution": "Some of these results are doubtful; see the notes after them.", "values": {"formation_energy_eV_per_atom": -0.64, "energy_above_hull_meV_per_atom": 48, "cohesive_energy_eV_per_atom": 3.95, "band_gap_eV": 0.0, "states_at_fermi_level_per_eV_per_atom": 0.46, "unenhanced_sommerfeld_coefficient_mJ_per_K2_per_mol_of_atoms": 1.08, "density_g_per_cm3": 6.34, "volume_Å3_per_atom": 26.61, "magnetic_order": "antiferromagnetic", "kind_of_order_is_decided_in_this_method": false, "net_moment_μB_per_formula_unit": 0.0, "formation_energy_with_spin_orbit_eV_per_atom": -0.639, "band_gap_with_spin_orbit_eV": 0.0, "states_at_fermi_level_with_spin_orbit_per_eV_per_atom": 0.45, "dimensions_of_bonding": 2, "is_polar": false, "nearest_neighbours_Å": {"V–Te": 2.73, "Ti–Te": 2.75}, "neighbours": {"Ti": "6 Te (4 at 2.75 and 2 at 2.76 Å) [TiTe₆ octahedron, angles 85 to 95°]", "V": "6 Te (4 at 2.73 and 2 at 2.75 Å) [VTe₆ octahedron, angles 86 to 94°]", "Te1": "2 V at 2.73 Å and 1 Ti at 2.76 Å", "Te2": "2 Ti at 2.75 Å and 1 V at 2.75 Å"}, "shortest_distances_of_other_pairs_Å": {"Ti–Ti": 3.72, "V–V": 3.72, "Ti–V": 3.74}, "lowest_mixture_of_other_formulas": [{"formula": "TiTe2", "space_group": "P-3m1", "share_of_atoms": 0.5, "formation_energy_eV_per_atom": -0.83, "structure_is_from": "the Materials Project"}, {"formula": "VTe2", "space_group": "Pa-3", "share_of_atoms": 0.5, "formation_energy_eV_per_atom": -0.547, "structure_is_by_analogy": true}], "energy_above_that_mixture_meV_per_atom": 48}, "structure": {"cell": {"a": 14.683, "b": 3.724, "c": 6.493, "beta": 115.92}, "sites": [["Ti", "2a", 0, 0, 0], ["V", "2d", 0, 0.5, 0.5], ["Te", "4i", 0.1275, 0, 0.4625], ["Te", "4i", 0.371, 0, 0.0393]], "relaxed_in": "r²SCAN+rVV10", "before_relaxation": {"source": "a calculated one from the Alexandria database", "space_group": "C2/m", "cell": {"a": 15.317, "b": 3.701, "c": 6.412, "beta": 114.56}, "sites": [["Ti", "2a", 0, 0, 0], ["V", "2d", 0, 0.5, 0.5], ["Te", "4i", 0.1234, 0, 0.4603], ["Te", "4i", 0.3747, 0, 0.0443]]}}, "notes_on_the_results": {"notes": ["Through its 6 Te, Ti shares edges with 2 Ti and 4 V. Through its 6 Te, V shares edges with 4 Ti and 2 V.", "The strongest bonds, judged by their lengths, form layers, and the shortest contact between those is Te–Te at 3.84 Å.", "The relaxed crystal is itself among the listed phases, one from Alexandria.", "The magnetic order is undecided, since the lowest states are too close to rank with confidence."]}, "run_times": {"relaxation_and_ground_state": ["The learned potential PET-OMat, first guess at the structure, which DFT may not use (6 atoms): 13 s on 4 vCPUs (AMD EPYC).", "r²SCAN+rVV10 single point, 2 runs (6 atoms): 10 s (288 k-points, light settings) and 11 s (60 k-points, spin-polarised) on 4 vCPUs (AMD EPYC).", "r²SCAN+rVV10 single point, 14 runs (spin-polarised, light settings): from 6 s (12 atoms, 144 k-points) to 61 s (24 atoms, 100 k-points) on 16 vCPUs (AMD EPYC), summing to 5.0 min.", "r²SCAN+rVV10 relaxation, 4 runs (spin-polarised): from 15 s (6 atoms, 240 k-points, 6 steps) to 41 s (12 atoms, 324 k-points, 4 steps) on 16 vCPUs (AMD EPYC), summing to 1.9 min.", "r²SCAN+rVV10 single point with band energies (12 atoms, 324 k-points, bands at 212 k-points, spin-polarised): 45 s on 16 vCPUs (AMD EPYC).", "r²SCAN+rVV10 single point with density of states (12 atoms, 70 k-points, 560-point k-mesh for the density of states, spin-polarised): 27 s on 16 vCPUs (AMD EPYC).", "r²SCAN+rVV10+SOC single point with density of states (12 atoms, 70 k-points, 560-point k-mesh for the density of states): 95 s on 16 vCPUs (AMD EPYC).", "Together these used 2.6 vCPU-hours."]}}